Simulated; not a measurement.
{"material": "amorphous Ta₀.₉Si₀.₁O₂.₄₅ on 4H-SiC", "family": "amorphous insulators on GaN and silicon carbide", "design": {"channel": "4H-SiC", "host": "Ta", "guest": "Si", "share": 0.1, "nitrogen": 0}, "what": "one cell of amorphous Ta₀.₉Si₀.₁O₂.₄₅", "formula": "Ta26O71Si3", "method": "Quenched from the melt with the learned potential PET-MAD, which also gave the vibrations, and relaxed with its cell in r²SCAN (our DFT code). The gap with vibrations is from one snapshot, so its difference from the gap at rest is noisy. A gap is at Γ. It passes over one filled level for every 20 anions, and up to as many empty ones that are spread over fewer than ten atoms. The optical permittivity is from r²SCAN in VASP.", "check_against_measurements": {"summary": "Barriers for holes were compared with 18 photoemission values from three groups, mostly of simple oxides on GaN. A change of insulator within one group's values was 0.63 eV off, against 1.03 eV for predicting no change, but among the metal oxides alone it was hardly better than predicting no change. Barriers for electrons failed the same check (1.6 eV off, no better than no change), and oxynitrides, the interface's own dipole and the other properties are unchecked.", "properties": {"barrier for holes": {"bar": "missed, with an error in a change of 0.63 eV, where 0.5 was allowed and predicting no change gives 1.03", "least_change_taken_as_resolved": "0.65 eV"}}, "failed": {"barrier for electrons": "an error in a change of 1.63 eV, against a bar of 0.50 and 1.60 for predicting no change"}}, "known_limit": "Against 12 measured cases on GaN and SiC, ten of this method's conduction edges were within about 0.8 eV, as often high as low. MgO's was about 3 eV too low, and that of an oxide of Al and Ti 1.5 eV too high. So a change in the barrier for electrons between insulators was no better than predicting none.", "caveats": ["By our own rule, a cell is partly crystallised if its cations' strongest Bragg peak is over half a perfect crystal's. Glassy ones have 0.15 to 0.4 of it, and some lie between.", "The hybrid's gaps of these glasses can miss those of real films by about 2 eV either way. Silica's is 9.9 eV against a measured 8.9 (Afanas'ev and Stesmans, 2000), and MgO's barriers on GaN are 2.3 eV for holes and 0.1 for electrons, against a measured 1.2 and 2.8 (Supardan and colleagues, 2019)."], "quench_ps": 13.8, "partly_crystallised": false, "density_g_cm3": 6.158, "optical_permittivity_zz": 3.654, "gap_ev": {"r2scan": 4.129, "hse06": 5.205, "dielectric_dependent_pbe0": 6.194, "dielectric_dependent_pbe0_with_vibrations": 5.875}, "cations": {"Si": {"anions_around": 4.0, "median_bond_angstrom": 1.63}, "Ta": {"anions_around": 5.462, "median_bond_angstrom": 1.947}}, "largest_force_left_ev_angstrom": 0.049, "structure_from_learned_potential": {"lattice_angstrom": [[11.634, 0.0, 0.0], [0.0, 11.634, 0.0], [0.0, 0.0, 11.634]], "sites_fractional": [["O", 0.1217, 0.3746, 0.6232], ["Ta", 0.1981, 0.7306, 0.7068], ["O", 0.8759, 0.5572, 0.7434], ["O", 0.535, 0.661, 0.983], ["Ta", 0.2236, 0.3574, 0.3119], ["O", 0.9454, 0.0405, 0.0862], ["O", 0.3419, 0.2822, 0.6667], ["Ta", 0.9934, 0.4362, 0.1608], ["O", 0.1745, 0.7056, 0.1696], ["O", 0.9385, 0.833, 0.919], ["Ta", 0.0102, 0.4994, 0.6569], ["O", 0.8965, 0.4396, 0.0122], ["O", 0.271, 0.3933, 0.4555], ["O", 0.4646, 0.0285, 0.5717], ["O", 0.4871, 0.21, 0.0499], ["Ta", 0.4106, 0.5761, 0.889], ["Ta", 0.0556, 0.1395, 0.4315], ["Ta", 0.8561, 0.9489, 0.9969], ["O", 0.3189, 0.6063, 0.0178], ["Ta", 0.5546, 0.0968, 0.45], ["O", 0.2489, 0.0753, 0.7058], ["O", 0.4586, 0.2217, 0.4816], ["O", 0.7755, 0.8971, 0.1227], ["Si", 0.7789, 0.5141, 0.9996], ["O", 0.3283, 0.2519, 0.2338], ["O", 0.9111, 0.0169, 0.7598], ["O", 0.816, 0.238, 0.6789], ["O", 0.0241, 0.4111, 0.8092], ["O", 0.6403, 0.7374, 0.2633], ["O", 0.9205, 0.2226, 0.4557], ["O", 0.0465, 0.0895, 0.5942], ["O", 0.4783, 0.5451, 0.1955], ["Ta", 0.4438, 0.1498, 0.1944], ["O", 0.5403, 0.5752, 0.7699], ["O", 0.7857, 0.6725, 0.4389], ["O", 0.4124, 0.0584, 0.3403], ["O", 0.0791, 0.1678, 0.8516], ["O", 0.6046, 0.6643, 0.5403], ["O", 0.7286, 0.3446, 0.3771], ["O", 0.273, 0.7647, 0.56], ["Ta", 0.5826, 0.3239, 0.9715], ["Ta", 0.0049, 0.2998, 0.9158], ["Si", 0.3296, 0.7541, 0.433], ["O", 0.0631, 0.6707, 0.7958], ["O", 0.0104, 0.0135, 0.3458], ["O", 0.0787, 0.4433, 0.2962], ["O", 0.033, 0.7156, 0.3481], ["O", 0.6925, 0.4397, 0.9225], ["Ta", 0.9241, 0.745, 0.4624], ["Ta", 0.5797, 0.6473, 0.1379], ["O", 0.3041, 0.6415, 0.3573], ["O", 0.9869, 0.6483, 0.5716], ["O", 0.2682, 0.4698, 0.2002], ["O", 0.6925, 0.1607, 0.4978], ["O", 0.1156, 0.2316, 0.3141], ["O", 0.8032, 0.104, 0.2592], ["O", 0.6179, 0.2318, 0.8417], ["Ta", 0.4398, 0.9, 0.2807], ["Ta", 0.7914, 0.3069, 0.5315], ["O", 0.8221, 0.8632, 0.3543], ["O", 0.9766, 0.6015, 0.1577], ["O", 0.8848, 0.3337, 0.2141], ["Si", 0.0421, 0.7161, 0.2074], ["O", 0.1299, 0.882, 0.7353], ["O", 0.2232, 0.1349, 0.4798], ["O", 0.3203, 0.7073, 0.8004], ["O", 0.4709, 0.7791, 0.4218], ["Ta", 0.2772, 0.4283, 0.6325], ["O", 0.3197, 0.4801, 0.7848], ["O", 0.818, 0.6386, 0.9503], ["O", 0.7124, 0.551, 0.1177], ["O", 0.6783, 0.305, 0.1076], ["O", 0.2957, 0.8664, 0.3517], ["O", 0.9867, 0.838, 0.1749], ["Ta", 0.0917, 0.0436, 0.7357], ["O", 0.0828, 0.3429, 0.0581], ["O", 0.432, 0.9935, 0.1414], ["Ta", 0.8872, 0.9578, 0.243], ["O", 0.698, 0.8833, 0.5418], ["Ta", 0.5676, 0.5338, 0.6199], ["O", 0.4295, 0.7603, 0.1811], ["O", 0.861, 0.232, 0.9075], ["O", 0.4647, 0.4286, 0.9528], ["O", 0.669, 0.4095, 0.5945], ["O", 0.7427, 0.034, 0.9231], ["Ta", 0.3149, 0.6229, 0.1869], ["Ta", 0.7536, 0.151, 0.8029], ["Ta", 0.3423, 0.1426, 0.5828], ["Ta", 0.7435, 0.2534, 0.2472], ["O", 0.6948, 0.0374, 0.7014], ["Ta", 0.9027, 0.6948, 0.8269], ["O", 0.7959, 0.7887, 0.7427], ["O", 0.9076, 0.4253, 0.5574], ["O", 0.4209, 0.5018, 0.5722], ["O", 0.5829, 0.1807, 0.2779], ["O", 0.5879, 0.9415, 0.3569], ["Ta", 0.6496, 0.7795, 0.4226], ["O", 0.1759, 0.5751, 0.6393], ["Ta", 0.806, 0.9242, 0.659], ["O", 0.9293, 0.8807, 0.5577]]}, "structure_after_r2scan": {"lattice_angstrom": [[11.672, 0.313, -0.054], [0.313, 11.6, -0.353], [-0.054, -0.353, 11.818]], "sites_fractional": [["O", 0.1187, 0.3802, 0.6142], ["Ta", 0.1934, 0.7334, 0.7011], ["O", 0.8647, 0.5629, 0.7359], ["O", 0.5166, 0.6624, 0.9846], ["Ta", 0.2298, 0.3494, 0.3063], ["O", 0.9599, 0.04, 0.0844], ["O", 0.3355, 0.2868, 0.6682], ["Ta", 0.9838, 0.4398, 0.1596], ["O", 0.1618, 0.6774, 0.1714], ["O", 0.9478, 0.82, 0.9316], ["Ta", 0.0033, 0.5091, 0.6493], ["O", 0.8902, 0.4457, 0.0084], ["O", 0.2723, 0.3916, 0.4498], ["O", 0.4781, 0.0371, 0.5775], ["O", 0.4944, 0.203, 0.0549], ["Ta", 0.3962, 0.5715, 0.8882], ["Ta", 0.0645, 0.1428, 0.435], ["Ta", 0.8661, 0.9507, 0.9996], ["O", 0.3096, 0.5959, 0.0195], ["Ta", 0.5563, 0.1016, 0.4523], ["O", 0.2576, 0.0723, 0.704], ["O", 0.4516, 0.2235, 0.4861], ["O", 0.7847, 0.9139, 0.123], ["Si", 0.7688, 0.5218, 0.0004], ["O", 0.3275, 0.2263, 0.2321], ["O", 0.9237, 0.0199, 0.7611], ["O", 0.8153, 0.2377, 0.681], ["O", 0.0198, 0.4225, 0.8027], ["O", 0.6025, 0.7688, 0.2622], ["O", 0.9196, 0.2158, 0.4607], ["O", 0.0534, 0.0913, 0.5944], ["O", 0.4839, 0.5434, 0.187], ["Ta", 0.4587, 0.134, 0.1906], ["O", 0.5286, 0.572, 0.7758], ["O", 0.7738, 0.6732, 0.3869], ["O", 0.4291, 0.0524, 0.3388], ["O", 0.084, 0.1808, 0.8439], ["O", 0.6158, 0.6543, 0.5508], ["O", 0.7249, 0.3495, 0.3867], ["O", 0.2714, 0.7676, 0.5617], ["Ta", 0.577, 0.3219, 0.9788], ["Ta", 0.0015, 0.3167, 0.9074], ["Si", 0.327, 0.7561, 0.4354], ["O", 0.0491, 0.6706, 0.769], ["O", 0.0314, 0.0201, 0.3376], ["O", 0.089, 0.4462, 0.2774], ["O", 0.0241, 0.7158, 0.3502], ["O", 0.6804, 0.438, 0.9368], ["Ta", 0.9048, 0.7494, 0.4531], ["Ta", 0.5645, 0.6569, 0.1343], ["O", 0.2964, 0.6452, 0.3547], ["O", 0.9577, 0.6355, 0.5492], ["O", 0.2903, 0.4536, 0.2055], ["O", 0.6944, 0.1634, 0.4966], ["O", 0.1141, 0.2401, 0.3274], ["O", 0.8154, 0.1186, 0.2557], ["O", 0.6216, 0.2268, 0.8486], ["Ta", 0.4547, 0.8868, 0.2897], ["Ta", 0.7901, 0.3029, 0.5379], ["O", 0.8484, 0.8838, 0.3542], ["O", 0.9564, 0.6046, 0.1631], ["O", 0.8769, 0.3469, 0.2159], ["Si", 0.0334, 0.7104, 0.2119], ["O", 0.1325, 0.887, 0.7418], ["O", 0.2302, 0.1286, 0.4823], ["O", 0.3066, 0.7064, 0.8033], ["O", 0.4686, 0.7589, 0.4308], ["Ta", 0.2724, 0.432, 0.6226], ["O", 0.3071, 0.4851, 0.778], ["O", 0.7999, 0.6391, 0.9419], ["O", 0.7104, 0.5725, 0.1192], ["O", 0.6667, 0.3171, 0.1196], ["O", 0.3086, 0.8731, 0.3632], ["O", 0.9942, 0.8365, 0.174], ["Ta", 0.1014, 0.0514, 0.7334], ["O", 0.0778, 0.3481, 0.0509], ["O", 0.4642, 0.9716, 0.1494], ["Ta", 0.9023, 0.968, 0.2429], ["O", 0.7412, 0.8392, 0.5398], ["Ta", 0.5609, 0.5323, 0.6266], ["O", 0.4068, 0.7532, 0.1825], ["O", 0.8649, 0.2386, 0.9007], ["O", 0.4549, 0.4208, 0.9432], ["O", 0.6595, 0.4022, 0.6054], ["O", 0.7581, 0.038, 0.9166], ["Ta", 0.3115, 0.6112, 0.1895], ["Ta", 0.7624, 0.1513, 0.8016], ["Ta", 0.3453, 0.1419, 0.5885], ["Ta", 0.7415, 0.2649, 0.251], ["O", 0.7119, 0.0371, 0.6858], ["Ta", 0.894, 0.6939, 0.8311], ["O", 0.7995, 0.8035, 0.7577], ["O", 0.8991, 0.4205, 0.5629], ["O", 0.416, 0.5052, 0.5733], ["O", 0.5891, 0.177, 0.2793], ["O", 0.5901, 0.9296, 0.3977], ["Ta", 0.6404, 0.7635, 0.435], ["O", 0.1702, 0.5804, 0.621], ["Ta", 0.8292, 0.9213, 0.6634], ["O", 0.9518, 0.8724, 0.5631]]}, "run_times": ["r²SCAN and HSE06 on the channel's crystal in our DFT code (8 atoms): 8 s on 16 vCPUs (Intel Xeon).", "melt, quench and vibrations of the glass with PET-MAD, 6 runs (100 atoms): 1,555 to 1,980 s each on 4 vCPUs (AMD EPYC).", "r²SCAN relaxation of the glass in our DFT code, 6 runs (100 atoms): 198 to 371 s each on 16 vCPUs (AMD EPYC, Intel Xeon).", "levels of the glass in our DFT code, once with HSE06 and twice with dielectric-dependent PBE0, 6 runs (100 atoms): 230 to 503 s each on 16 vCPUs (AMD EPYC, Intel Xeon).", "melt and quench of the insulator on the channel with PET-MAD, 10 runs (273 atoms): 655 to 1,589 s each on 16 vCPUs (AMD EPYC, Intel Xeon).", "r²SCAN relaxation of the stack in our DFT code, 10 runs (369 atoms): 170 to 363 s each on 16 vCPUs (AMD EPYC, Intel Xeon)."]}